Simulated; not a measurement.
{"formula": "GeP3", "space_group": "R-3m", "property": "surface energy and work function", "of": {"face": "(1 0 -1 1)", "termination": "GeP, with 2 P at 0.28 Å beneath it as cut"}, "method": {"name": "r²SCAN on a slab", "program": "dft", "known_error": "In our r²SCAN tests, work functions were 0.2 eV too low on average and up to 0.7 (37 faces of 16 crystals), and five elements' mean surface energies within 21% of measurement; compounds' are untested."}, "notes": ["The surface stress is rough: in our test on one face of a metal, it went from 0.8 to 1.9 N/m with the mesh and the thickness.", "Layers, chains or molecules can stay where the learned potential left them, with forces under the limit, so the outer atoms' moves are unsure.", "The cut breaks 7.2 Ge–P (2.46 Å) bonds per nm², for the two new faces together.", "The slab is bare and stoichiometric. A learned potential (PET-OMat) chose its cut and starting positions, from which r²SCAN relaxed it. A reconstruction may have been missed, and no other thickness was tried."], "values": {"surface_energy_J_per_m2": 0.51, "work_function_eV": 4.65, "tensile_surface_stress_averaged_over_directions_N_per_m": -0.5, "outer_atoms_move_out_from_slab_middle_A": {"Ge": -0.4, "P": -0.22}}, "structure": {"cell": {"a": 7.065, "c": 10.093}, "sites": [["Ge", "6c", 0, 0, 0.2362], ["P", "18h", 0.1589, 0.8411, 0.5526]], "relaxed_in": "r²SCAN", "starting_structure": "a measured one from the Crystallography Open Database", "slab": {"atoms": 24, "thickness_A": 15.7, "surface_cell": {"a": 5.29, "b": 5.29, "gamma": 96.2}}}, "ground_state": {"method": "r²SCAN", "program": "dft", "energy_above_hull_meV_per_atom": 50, "magnetic_order": "none"}, "run_times": {"this_property": ["The learned potential PET-OMat, first guess at the structure, which DFT may not use (8 atoms): 13 s on 4 vCPUs (AMD EPYC).", "The learned potential PET-OMat, screening and relaxations of candidate slabs, 3 runs (at most 112 atoms): from 31 s (1 face) to 4.7 min (13 faces) on 16 vCPUs, summing to 5.8 min.", "r²SCAN relaxation in a fixed cell, 3 runs (cell with vacuum): from 16 s (24 atoms, 49 k-points, 6 steps) to 38 s (40 atoms, 30 k-points, 6 steps) on 16 vCPUs (AMD EPYC), summing to 71 s.", "r²SCAN single point, 5 runs: from 13 s (32 atoms, 64 k-points, cell with vacuum) to 33 s (40 atoms, 56 k-points, cell with vacuum) on 16 vCPUs (AMD EPYC), summing to 1.7 min.", "r²SCAN single point (8 atoms, 1,280 k-points): 34 s on 4 vCPUs (AMD EPYC).", "Together these used 2.4 vCPU-hours.", "These runs were for 3 cuts of its faces together."]}}